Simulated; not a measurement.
{"formula": "Mg2Ir3Sn", "space_group": "R-3m", "property": "electric field gradients and quadrupole couplings", "method": {"name": "r²SCAN", "program": "dft", "known_error": "These runs use the DFT code's usual PAW data, as the ground state did."}, "notes": ["The gradients are for atoms at rest. Vzz is the tensor's principal value of largest size. A coupling is the size of eQVzz/h, for the isotope's tabulated quadrupole moment Q (Stone, IAEA, INDC(NDS)-0833, 2021).", "Spin–orbit coupling is left out, which can move the gradients at and beside Ir and Sn. In our tests it moved some heavy elements' by next to nothing, and Bi's in Bi₂Se₃ by over half.", "The gradients are those of the magnetic state, whose order, uneven filling of the orbitals or slight distortion can give a site a gradient or an asymmetry that the structure's symmetry forbids. Where it makes a site's atoms differ, the largest is given. An NQR line leaves out the hyperfine field of that order, which would split it."], "caution": "Some of these results are doubtful; see the notes after them.", "values": {"sites": {"Mg": {"Vzz_1e21_V_per_m2": -0.48, "asymmetry": 0.0, "isotope": "25Mg", "quadrupole_coupling_size_MHz": 2.31, "highest_NQR_line_MHz": 0.692}, "Ir": {"Vzz_1e21_V_per_m2": -29.4, "asymmetry": 0.06, "Vzz_axis": "at 38° to its shortest bond (to Sn)", "isotope": "191Ir", "quadrupole_coupling_size_MHz": 580, "highest_NQR_line_MHz": 290}, "Sn": {"Vzz_1e21_V_per_m2": -21.3, "asymmetry": 0.0}}}, "structure": {"cell": {"a": 5.406, "c": 12.481}, "sites": [["Mg", "6c", 0, 0, 0.3799], ["Ir", "9d", 0.5, 0, 0.5], ["Sn", "3a", 0, 0, 0]], "relaxed_in": "r²SCAN", "starting_structure": "a guess, made by putting other elements into a known structure and scaling its cell"}, "ground_state": {"method": "r²SCAN", "program": "dft", "energy_above_hull_meV_per_atom": 235, "magnetic_order": "ferromagnetic"}, "notes_on_the_results": {"notes": ["Among the atoms of Ir, Vzz lies along 3 different directions.", "By Löwdin's projections in the DFT code, Ir's d orbitals hold 8.26 electrons, and dxy + dx²−y² − (dxz + dyz)/2 − dz² is +0.24, with z along the axis of Vzz. These counts move charge from anions to cations, so they compare only between sites with like neighbours, and to about 0.03 electron. A positive imbalance makes Vzz more positive, but uneven p orbitals, which aren't counted, often outweigh it.", "The gradient at Ir is less sure than the known error says.", "At Mg and Sn, a coarser mesh of k-points may change the gradient by up to a quarter, or by 0.04 × 10²¹ V/m² where it is small.", "The remaining notes are on the crystal's structure and ground state.", "The crystal lies 235 meV per atom above another structure of this formula, one built by analogy with a form of Mg₂Rh₃Sn, in space group P-3m1.", "DFT often gives a metal weak moments that the real one lacks, so this one's may not be real."]}, "run_times": {"this_property": ["r²SCAN single point with electric field gradients (6 atoms, 16×16×16 k-mesh, spin-polarised): 78 s on 16 vCPUs (Intel Xeon).", "r²SCAN single point with electric field gradients on a coarser k-mesh as a check (6 atoms, 12×12×12 k-mesh, spin-polarised): 76 s on 4 vCPUs (Intel Xeon).", "r²SCAN single point (6 atoms, 1,024 k-points, spin-polarised): 82 s on 4 vCPUs (Intel Xeon).", "Together these used 31 vCPU-minutes."]}}